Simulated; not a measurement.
{"material": "amorphous SiO₂/largely crystalline HfO₂ with an oxide layer of 75% In and 25% V", "family": "dipole layers between amorphous silica and largely crystalline hafnia", "design": {"dopant": "In", "codopant": "V", "share": 25}, "added_cations_1e14_per_cm2": {"In": 5.44, "V": 1.81}, "method": "Learned potentials made this structure. NEP89 quenched the two films, and PET-MAD relaxed them, and then, with every mass set to 25 u, melted the middle of the stack at 5000 K, held it at 3200 K for 4.5 ps, cooled it to 1400 K in 9 ps and then to 100 K, and relaxed it. r²SCAN at 500 eV (PAW, Γ point, dipole correction) then relaxed it for up to 12 steps, towards 0.12 eV/Å. Atoms tagged 0 stayed where the potentials put them, and those tagged 2 moved as one body. The undoped stacks' and crystalline oxides' values were calculated beforehand in the DFT code, with the same PAW files. A threshold shift is the vacuum step of a blank, which is the same stack with a layer of HfO₂, less this stack's.", "check_against_measurements": "This method missed its check: for six elements, differences between mean shifts were 0.32 V off, where 0.25 was allowed and predicting no change gives 0.44. That supports a large change's direction, and not its size. The other quantities are unchecked. No measured shift was compared for In. No measured shift was compared for V.", "limits": "There is no silicon channel, gate metal or fixed charge, and the layer was put at the interface by hand. The potentials have no explicit long-range electrostatics. PET-MAD's energies favour large dipoles more than r²SCAN's do, so it probably exaggerates differences between layers. The slab's free faces can set its gap. The melt's height is fixed by an assumed volume for each oxide, which the added thickness mostly repeats.", "note": "This is one small glass. Its step scatters from glass to glass by 0.6 to 1.2 V, depending on the layer, so only the mean of many is a prediction. A state's shares are as the DFT code divides it among the atoms, and another division would give other shares.", "zero_of_the_shifts": "The blank only adds HfO₂ to HfO₂, which should shift nothing, yet its vacuum step lies 0.26 ± 0.05 V from that of the stack with no layer, for an unknown cause. So the zero of these shifts is unsure by about that much, and those from the blank were mostly more negative than the measured ones. This layer's mean shift is negative from the blank and positive from the stack with no layer, so the calculation doesn't show which way it moves a threshold.", "threshold_shift_of_all_cells_V": {"mean": -0.093, "standard_error": 0.066, "cells": 123, "mean_from_the_stack_with_no_layer": 0.174}, "r2SCAN": {"vacuum_step_hafnia_less_silica_eV": -1.549, "slab_gap_eV": 2.543, "highest_filled_state_shares": {"O": 0.95, "Si": 0.0, "Hf": 0.05, "In": 0.0, "V": 0.0}, "lowest_empty_state_shares": {"O": 0.29, "Si": 0.01, "Hf": 0.03, "In": 0.04, "V": 0.63}, "threshold_shift_V": 0.259, "largest_force_left_eV_per_angstrom": 0.064, "dopants": {"In": {"effective_coordination_number": 4.23, "oxygen_bond_angstrom": 2.087, "share_of_its_oxygens_on_Si": 0.25, "share_of_its_oxygens_on_Hf": 0.6}, "V": {"effective_coordination_number": 3.85, "oxygen_bond_angstrom": 1.703, "share_of_its_oxygens_on_Si": 0.12, "share_of_its_oxygens_on_Hf": 0.62}}, "Si_O_Si_bridges": 45, "oxygens_on_one_Si": 6, "O_O_bonds": 0}, "structure_from_the_learned_potentials": {"cell_angstrom": [10.5, 10.5, 30.0], "elements": "O Si O Si O O O Si Si Si Si O O O O O O O Si O O O O O O O O Si Si O O O Si Si Si Si O O O O O Si O Si Si O O Si O O O Si Si Si O O Si O O O O O O O O O O Si Si O O Si O O O Hf Hf O O O O Hf Hf O O Hf O O O Hf Hf O Hf O O O O O O Hf Hf Hf O Hf Hf O O O O O O O O O Hf Hf Hf O O O O Hf Hf O O O Hf O O Hf O Hf Hf O Hf O O O O Hf O O O O O O O O O O O O In V O O In In O In In In V O O O", "tags": "0001110010001000011100110010001011000011000011100001111111001111101111101221112211222212211111211122221112111111111222212222221111212121221222221111111111111111111111", "positions_angstrom": [[5.39, 8.342, 6.104], [2.246, 3.444, 6.188], [2.34, 6.485, 8.172], [3.578, 8.989, 11.145], [9.069, 5.232, 10.972], [4.089, 7.978, 15.132], [1.194, 2.421, 5.47], [0.856, 8.887, 6.686], [7.709, 4.53, 10.376], [4.861, 2.137, 6.802], [2.404, 6.354, 6.543], [0.125, 1.775, 7.796], [9.577, 9.58, 10.676], [1.341, 10.381, 6.249], [5.27, 7.155, 8.42], [6.27, 3.005, 6.814], [5.158, 4.375, 8.663], [3.124, 3.7, 10.097], [1.983, 1.056, 11.326], [5.115, 6.578, 13.139], [3.773, 2.955, 5.896], [7.704, 4.504, 8.698], [9.021, 0.189, 12.969], [6.508, 4.243, 13.333], [3.962, 6.274, 6.174], [1.108, 8.76, 8.284], [2.492, 8.077, 10.353], [6.443, 4.4, 7.667], [5.823, 9.786, 6.718], [7.312, 9.922, 6.129], [7.282, 0.434, 10.369], [1.628, 7.661, 5.948], [5.51, 5.138, 12.458], [6.785, 1.791, 11.09], [0.986, 2.712, 8.776], [5.941, 8.342, 9.275], [6.418, 5.698, 6.675], [5.719, 9.681, 8.346], [3.248, 0.081, 10.997], [10.319, 8.308, 12.89], [4.353, 1.982, 8.354], [0.433, 1.247, 6.292], [5.031, 0.62, 6.244], [8.786, 10.09, 6.682], [10.105, 9.725, 12.211], [5.053, 8.606, 10.599], [3.511, 8.618, 12.707], [1.553, 7.498, 9.186], [9.752, 8.802, 6.419], [9.444, 0.815, 5.83], [1.853, 4.984, 5.853], [2.683, 3.883, 11.649], [0.114, 5.126, 10.47], [3.723, 7.321, 13.672], [0.938, 0.161, 12.162], [2.34, 2.391, 12.242], [7.536, 0.402, 13.543], [5.368, 2.42, 10.626], [0.121, 3.906, 9.423], [8.699, 10.322, 8.297], [7.512, 8.354, 9.647], [6.368, 5.255, 11.026], [5.481, 4.896, 15.791], [0.401, 6.594, 9.862], [1.419, 1.656, 9.936], [2.088, 3.343, 7.787], [1.271, 4.778, 11.62], [8.283, 9.811, 9.757], [4.496, 3.134, 9.46], [7.851, 2.975, 10.831], [6.657, 1.406, 12.654], [5.295, 6.881, 6.818], [8.195, 5.552, 19.414], [7.72, 0.558, 24.526], [7.392, 9.308, 22.712], [4.766, 5.802, 20.412], [4.518, 1.551, 16.879], [6.068, 7.475, 20.862], [10.161, 0.562, 24.475], [4.863, 9.314, 22.516], [6.1, 0.53, 20.839], [0.05, 8.487, 16.993], [1.029, 4.057, 23.001], [2.469, 4.056, 24.527], [4.91, 7.562, 24.474], [8.866, 5.808, 24.101], [6.834, 9.48, 13.756], [7.72, 4.057, 24.53], [2.142, 2.307, 22.713], [10.16, 2.171, 20.447], [9.97, 6.008, 20.356], [0.328, 4.105, 20.792], [7.096, 3.953, 18.881], [6.695, 9.362, 18.995], [2.47, 0.556, 24.527], [3.894, 3.579, 17.601], [8.092, 4.306, 16.966], [3.607, 10.339, 19.542], [7.392, 2.309, 22.714], [3.614, 5.807, 24.102], [3.615, 9.306, 24.101], [6.279, 4.059, 23.002], [7.704, 1.163, 15.014], [3.863, 8.231, 17.309], [5.083, 9.295, 20.378], [2.142, 9.308, 22.713], [6.156, 2.126, 18.155], [5.73, 5.558, 18.485], [3.886, 2.184, 15.157], [8.392, 2.688, 19.632], [1.013, 2.21, 18.973], [6.07, 4.255, 20.685], [0.612, 7.005, 15.893], [8.677, 0.899, 17.537], [7.324, 0.783, 19.272], [1.029, 0.558, 23.002], [8.866, 2.308, 24.103], [10.161, 4.063, 24.471], [10.115, 2.315, 22.517], [0.718, 7.578, 20.882], [7.72, 7.557, 24.526], [1.03, 7.558, 22.999], [8.865, 9.307, 24.102], [2.47, 7.556, 24.525], [10.114, 9.317, 22.515], [10.113, 5.816, 22.516], [9.993, 9.242, 20.513], [0.35, 5.776, 18.586], [8.727, 7.803, 20.161], [7.286, 7.368, 18.67], [2.142, 5.806, 22.712], [1.85, 0.28, 18.837], [6.279, 7.558, 23.001], [9.421, 5.322, 14.625], [6.279, 0.557, 23.0], [2.062, 9.049, 17.431], [7.392, 5.807, 22.715], [10.161, 7.563, 24.472], [4.87, 10.082, 16.71], [3.615, 2.307, 24.103], [4.864, 2.313, 22.518], [4.91, 4.062, 24.474], [4.911, 0.559, 24.473], [4.863, 5.816, 22.517], [3.354, 6.239, 17.056], [0.931, 0.461, 20.842], [2.601, 1.22, 17.241], [0.078, 9.711, 18.67], [4.226, 7.726, 19.229], [9.825, 9.786, 15.686], [3.115, 4.981, 19.982], [10.424, 1.928, 15.534], [10.016, 5.291, 16.685], [9.191, 0.86, 15.956], [8.821, 7.562, 17.437], [1.254, 4.115, 16.653], [0.423, 6.644, 13.853], [6.012, 8.833, 15.393], [4.012, 4.474, 12.326], [7.503, 4.543, 14.999], [1.811, 4.185, 18.686], [1.935, 2.515, 15.638], [4.574, 5.086, 17.148], [2.436, 6.377, 13.674], [8.864, 0.435, 20.51], [6.023, 7.633, 17.02]]}, "structure_after_r2SCAN": {"cell_angstrom": [10.5, 10.5, 30.0], "elements": "O Si O Si O O O Si Si Si Si O O O O O O O Si O O O O O O O O Si Si O O O Si Si Si Si O O O O O Si O Si Si O O Si O O O Si Si Si O O Si O O O O O O O O O O Si Si O O Si O O O Hf Hf O O O O Hf Hf O O Hf O O O Hf Hf O Hf O O O O O O Hf Hf Hf O Hf Hf O O O O O O O O O Hf Hf Hf O O O O Hf Hf O O O Hf O O Hf O Hf Hf O Hf O O O O Hf O O O O O O O O O O O O In V O O In In O In In In V O O O", "tags": "0001110010001000011100110010001011000011000011100001111111001111101111101221112211222212211111211122221112111111111222212222221111212121221222221111111111111111111111", "positions_angstrom": [[5.39, 8.342, 6.104], [2.246, 3.444, 6.188], [2.34, 6.485, 8.172], [3.594, 8.992, 11.14], [9.094, 5.216, 10.978], [4.204, 8.076, 15.146], [1.194, 2.421, 5.47], [0.856, 8.887, 6.686], [7.738, 4.519, 10.377], [4.861, 2.137, 6.802], [2.404, 6.354, 6.543], [0.125, 1.775, 7.796], [9.579, 9.577, 10.687], [1.341, 10.381, 6.249], [5.27, 7.155, 8.42], [6.27, 3.005, 6.814], [5.158, 4.375, 8.663], [3.165, 3.705, 10.109], [2.04, 1.065, 11.306], [5.161, 6.61, 13.137], [3.773, 2.955, 5.896], [7.704, 4.504, 8.698], [9.112, 0.28, 12.962], [6.574, 4.322, 13.416], [3.962, 6.274, 6.174], [1.108, 8.76, 8.284], [2.5, 8.09, 10.346], [6.443, 4.4, 7.667], [5.823, 9.786, 6.718], [7.312, 9.922, 6.129], [7.289, 0.42, 10.383], [1.628, 7.661, 5.948], [5.556, 5.154, 12.495], [6.818, 1.788, 11.093], [0.986, 2.712, 8.776], [5.941, 8.342, 9.275], [6.418, 5.698, 6.675], [5.719, 9.681, 8.346], [3.301, 0.089, 10.975], [10.345, 8.373, 12.932], [4.353, 1.982, 8.354], [0.433, 1.247, 6.292], [5.031, 0.62, 6.244], [8.786, 10.09, 6.682], [10.145, 9.766, 12.202], [5.065, 8.588, 10.606], [3.533, 8.642, 12.709], [1.553, 7.498, 9.186], [9.752, 8.802, 6.419], [9.444, 0.815, 5.83], [1.853, 4.984, 5.853], [2.736, 3.883, 11.659], [0.143, 5.115, 10.488], [3.804, 7.38, 13.705], [0.997, 0.157, 12.118], [2.404, 2.384, 12.236], [7.633, 0.459, 13.555], [5.402, 2.413, 10.622], [0.121, 3.906, 9.423], [8.699, 10.322, 8.297], [7.513, 8.352, 9.64], [6.403, 5.228, 11.053], [5.588, 5.156, 15.858], [0.422, 6.587, 9.883], [1.457, 1.67, 9.927], [2.088, 3.343, 7.787], [1.315, 4.765, 11.624], [8.29, 9.804, 9.758], [4.522, 3.125, 9.464], [7.889, 2.961, 10.813], [6.721, 1.441, 12.67], [5.295, 6.881, 6.818], [8.294, 5.716, 19.513], [7.796, 0.715, 24.642], [7.468, 9.465, 22.828], [4.883, 5.965, 20.515], [4.624, 1.709, 16.96], [6.15, 7.64, 20.979], [10.237, 0.72, 24.591], [4.939, 9.472, 22.632], [6.208, 0.689, 20.943], [0.196, 8.646, 17.081], [1.105, 4.215, 23.117], [2.545, 4.214, 24.643], [4.986, 7.72, 24.59], [8.942, 5.965, 24.217], [6.964, 9.516, 13.765], [7.796, 4.215, 24.646], [2.218, 2.465, 22.829], [10.254, 2.334, 20.561], [10.062, 6.171, 20.468], [0.428, 4.267, 20.912], [7.193, 4.115, 18.973], [6.806, 9.527, 19.087], [2.546, 0.714, 24.643], [4.006, 3.77, 17.643], [8.156, 4.495, 17.053], [3.719, 10.504, 19.651], [7.468, 2.467, 22.83], [3.69, 5.965, 24.218], [3.691, 9.464, 24.217], [6.355, 4.217, 23.118], [7.808, 1.204, 15.035], [3.981, 8.397, 17.375], [5.202, 9.46, 20.48], [2.218, 9.465, 22.829], [6.252, 2.292, 18.249], [5.832, 5.73, 18.565], [3.972, 2.34, 15.252], [8.504, 2.853, 19.707], [1.117, 2.374, 19.1], [6.167, 4.42, 20.777], [0.743, 7.153, 15.991], [8.754, 1.01, 17.594], [7.422, 0.951, 19.372], [1.104, 0.715, 23.118], [8.942, 2.466, 24.219], [10.237, 4.221, 24.587], [10.191, 2.472, 22.633], [0.808, 7.737, 20.998], [7.796, 7.715, 24.642], [1.106, 7.716, 23.115], [8.941, 9.465, 24.218], [2.546, 7.714, 24.641], [10.19, 9.474, 22.631], [10.189, 5.974, 22.632], [10.092, 9.397, 20.622], [0.458, 5.946, 18.707], [8.823, 7.971, 20.252], [7.407, 7.534, 18.736], [2.218, 5.964, 22.828], [1.961, 0.441, 18.958], [6.355, 7.715, 23.117], [9.476, 5.527, 14.737], [6.355, 0.715, 23.116], [2.193, 9.231, 17.502], [7.468, 5.964, 22.831], [10.237, 7.72, 24.588], [4.964, 10.237, 16.74], [3.691, 2.464, 24.219], [4.94, 2.471, 22.634], [4.986, 4.219, 24.59], [4.986, 0.717, 24.589], [4.939, 5.974, 22.633], [3.439, 6.422, 17.151], [1.026, 0.619, 20.952], [2.721, 1.403, 17.378], [0.211, 9.832, 18.781], [4.355, 7.912, 19.292], [9.926, 9.904, 15.759], [3.242, 5.152, 20.041], [10.537, 2.022, 15.602], [10.083, 5.485, 16.806], [9.282, 0.974, 16.014], [8.967, 7.696, 17.537], [1.294, 4.256, 16.772], [0.518, 6.78, 13.955], [6.092, 8.978, 15.419], [4.062, 4.471, 12.357], [7.57, 4.752, 15.07], [1.906, 4.35, 18.782], [2.022, 2.678, 15.763], [4.673, 5.282, 17.219], [2.514, 6.434, 13.77], [8.966, 0.594, 20.589], [6.156, 7.81, 17.075]]}, "run_times": ["melt and quench of 2 cells with the learned potential PET-MAD, 64 runs (166 atoms): 2,128 to 5,548 s each on 4 vCPUs (AMD EPYC, Intel Xeon).", "r²SCAN relaxation, 127 runs (166 atoms): 118 to 1,987 s each on 16 vCPUs (AMD EPYC, Intel Xeon).", "HSE06 single point, 4 runs (166 atoms): 522 to 996 s each on 16 vCPUs (AMD EPYC, Intel Xeon)."]}